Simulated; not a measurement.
{"formula": "C3H12Ga2N2Se7", "space_group": "P2_1", "property": "refractive index and optical absorption", "method": {"name": "r²SCAN+rVV10 by independent particles, moved to HSE06's gap, without excitons, local fields, phonons or spin–orbit coupling", "program": "dft", "known_error": "In our tests on 54 crystals with direct gaps over 1.2 eV, it missed the refractive index measured below the gap by 3% on average, while Abbe numbers were about a quarter too high, and absorption near the edge was often only half the measured."}, "notes": ["Local fields would lower the index and the absorption most for light polarised perpendicular to its chains.", "The onsets share the error of HSE06's gap. In our tests on 150 semiconductors to which it gave 1 to 4 eV, HSE06 missed the measured gap by 0.3 eV on average, and was up to about 1 eV too narrow in ionic ones.", "Coordinates of k are in the reciprocal axes of the conventional cell.", "The remaining notes are on the crystal's structure and ground state.", "The gap in r²SCAN+rVV10 is typically 20 to 30% too narrow, by our tests."], "caution": "The crystal's structure or ground state is in some doubt; see the notes after the results.", "values": {"refractive_index_at_long_wavelengths": 2.21, "electronic_permittivity": 4.87, "refractive_index_at_589_nm": 2.34, "refractive_index_at_589_nm_by_polarisation": {"at 16° from c": 2.15, "at 18° from a": 2.34, "along b": 2.52}, "birefringence_at_long_wavelengths": 0.296, "birefringence_at_589_nm": 0.368, "abbe_number": null, "onset_of_direct_absorption_at_1_per_μm_eV": 2.7, "onset_above_band_gap_eV": 0.15, "onset_of_direct_absorption_at_10_per_μm_eV": 3.36, "direct_absorption_at_589_nm_per_μm": 0, "efficiency_of_an_ideal_solar_cell_0.5_μm_thick_by_direct_absorption_percent": 8.8}, "structure": {"cell": {"a": 7.392, "b": 12.582, "c": 8.07, "beta": 91.67}, "sites": [["N", "2a", 0.013, 0, 0.3837], ["N", "2a", 0.3273, 0.718, 0.938], ["H", "2a", -0.0187, 0.072, 0.4352], ["H", "2a", 0.074, 0.4445, 0.5686], ["H", "2a", 0.021, 0.9202, 0.1581], ["H", "2a", 0.0461, 0.7072, 0.9133], ["H", "2a", 0.129, 0.046, 0.1621], ["H", "2a", 0.1721, 0.5314, 0.003], ["H", "2a", 0.1434, 0.9807, 0.4268], ["H", "2a", 0.1637, 0.6986, 0.725], ["H", "2a", 0.2813, 0.5179, 0.8129], ["H", "2a", 0.3294, 0.7001, 0.0638], ["H", "2a", 0.3305, 0.8, 0.9261], ["H", "2a", 0.4451, 0.6912, 0.8867], ["Ga", "2a", 0.3989, 0.4973, 0.3286], ["Ga", "2a", 0.4692, 0.2707, 0.5888], ["C", "2a", 0.0091, 0.0024, 0.1988], ["C", "2a", 0.1629, 0.5522, 0.8716], ["C", "2a", 0.1632, 0.6723, 0.8542], ["Se", "2a", 0.1529, 0.3741, 0.2803], ["Se", "2a", 0.1668, 0.0871, 0.7918], ["Se", "2a", 0.2662, 0.2638, 0.8188], ["Se", "2a", 0.2601, 0.6698, 0.3506], ["Se", "2a", 0.3173, 0.2149, 0.3336], ["Se", "2a", 0.4085, 0.9868, 0.9092], ["Se", "2a", 0.4522, 0.9551, 0.4145]], "relaxed_in": "r²SCAN+rVV10", "starting_structure": "a measured one from the Crystallography Open Database"}, "ground_state": {"method": "r²SCAN+rVV10", "program": "dft", "energy_above_hull_meV_per_atom": 16, "magnetic_order": "none"}, "notes_on_the_results": {"notes": ["Every transition is moved up by 0.69 eV, which makes the least direct gap 2.55 eV, as in HSE06. That is also its band gap.", "The transition across r²SCAN+rVV10's least direct gap, at the zone-boundary point k = (0, 0, 0.5), is weak: its Kane energy 2|p|²/m is 0.02 eV, as a mean over polarisations. The first transition at that point whose mean Kane energy is 1 eV or more lies 1.93 eV higher.", "The polarisations' onsets lie close together: their spread, from where one reaches 1 per μm to where all do, is 0.07 eV.", "Up to 10 eV, the mean ε₂, smoothed by 0.1 eV, has peaks of 4.7 at 4.6 eV and 7.0 at 7.0 eV.", "The mean index rises by 0.1505 from 656 to 486 nm, for an Abbe number of 8.9, which doesn't count, since the crystal absorbs at or near those wavelengths.", "Sunlight (AM1.5G) offers 5.6 mA/cm² above the band gap of 2.55 eV, of which a film 500 nm thick on a mirror, with no reflection at its front, absorbs 4.2. With only the radiative loss of a perfect absorber with that gap, a film's efficiency would be 8.8%.", "The remaining notes are on the crystal's structure and ground state.", "The crystal's relaxation moved far from the starting structure."]}, "run_times": {"this_property": ["HSE06 single point with band energies (52 atoms, 12 k-points, bands at 7 k-points): 66 s on 32 vCPUs (AMD EPYC).", "r²SCAN+rVV10 single point with independent-particle optics (52 atoms, 24 k-points, 330 bands, k·p interpolation between the k-points): 77 s on 16 vCPUs (AMD EPYC).", "r²SCAN+rVV10 single point with independent-particle optics (52 atoms, 24 k-points, 1 k-point for the optics, 74 empty bands): 43 s on 16 vCPUs (AMD EPYC).", "Together these used 67 vCPU-minutes."]}}